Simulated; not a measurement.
{"material": "amorphous Sb₃₉Ge₉Se₅₂", "family": "infrared chalcogenide glasses", "design": {"base": "Se", "second": "Sb", "second_percent": 39, "third": "Ge", "third_percent": 9, "fourth": null, "fourth_percent": 0}, "nominal_atomic_percent": {"Ge": 9.0, "Sb": 39.0, "Se": 52.0}, "method": "One cell of this glass, which learned potentials quenched from the melt and DFT then relaxed. One cell's values scatter about the glass's. The melts were cooled under a load, which was chosen to bring six trial glasses near their measured densities. So fast a quench leaves more disorder than a real glass has, and the composition may really crystallise or unmix. VASP then calculated the cells in r²SCAN+rVV10 at one k-point, without spin. A cell counts as relaxed if no force is over 0.15 eV/Å. A learned potential proposes how the ions follow a strain or a field, and directions in which it slides are pinned. That can leave one cell's modulus a fifth too high. The moduli are Voigt's averages, an upper bound. Neighbours are counted within 0.4 Å of the sum of their covalent radii but not across four-membered rings, and their means are over the atoms. The mean bond length averages each kind of bond's median. The formation energy is from the elements' crystals and molecules, whose runs had their own cutoff and k-meshes, with no correction. The electrons' responses are plain r²SCAN's. The spectrum is of independent electrons on a finer mesh, with the empty bands raised by HSE06's shift. Tauc's line is fitted where α is 100,000 to 400,000 per cm. The index is at 1550 nm, from that spectrum alone. The index leaves out the defects' absorption, below the Tauc gap or under 0.25 eV in r²SCAN. A nearly gapless cell's index can be a fifth from the others'.", "check_against_measurements": {"summary": "Against measurements on chalcogenide films and glasses, this method's mean error, and its root-mean-square error in a change, were: density 3% low and 4% (32 cases, and 1 with no value); Young's modulus 14% low and 20% (32 cases); index 7% high and 11% (18 cases); dielectric constant κ 4% high and 24% (8 cases, and 2 with no value); Tauc gap 22% low and 29% (27 cases). Over amorphous materials of all sorts, they were 1% high and 2% for 50 bond lengths, and 1% high and 13% for 53 coordination numbers. Between like materials the Tauc gap did no better than predicting no change. There were too few cases to judge dielectric constant κ. No formation energy or thermal conductivity was compared.", "properties": {"density": {"bar": "met", "least_change_taken_as_resolved": "10%"}, "Young's modulus": {"bar": "missed, with an error in a change of 20%, against a bar of 13% and 44% for predicting no change", "least_change_taken_as_resolved": "22%"}, "refractive index": {"bar": "missed, with an error in a change of 11%, against a bar of 3.5% and 22% for predicting no change", "least_change_taken_as_resolved": "13%"}, "mean bond length": {"bar": "missed, with an error in a change of 2.7% among films, against a bar of 2% and 22% for predicting no change", "least_change_taken_as_resolved": "4%"}, "mean coordination number": {"bar": "missed, with an error in a change of 13% (15% among films), against a bar of 10% and 69% for predicting no change", "least_change_taken_as_resolved": "17%"}}, "failed": {"Tauc gap, between like materials": "an error in a change of 29%, against a bar of 9% and 24% for predicting no change"}}, "atoms_in_the_cell": {"Ge": 9, "Sb": 38, "Se": 51}, "density_g_per_cm3": 5.09, "youngs_modulus_gpa": 17.29, "mean_coordination": 2.673, "mean_bond_length_angstrom": 2.633, "formation_energy_ev_per_atom": -0.128, "static_dielectric_constant": 25.277, "refractive_index": 3.601, "tauc_gap_ev": 0.899, "bulk_modulus_gpa": 14.823, "shear_modulus_gpa": 6.622, "electronic_dielectric_constant": 11.634, "hse06_gap_between_levels_at_gamma_ev": 1.07, "failures": [], "structure_from_the_learned_potential": {"cubic_cell_side_angstrom": 14.359, "positions_angstrom": {"Ge": [[13.209, 10.085, 7.315], [4.425, 4.508, 5.726], [4.524, 9.776, 11.49], [10.173, 9.836, 6.585], [6.207, 13.218, 2.699], [1.702, 11.757, 6.034], [5.867, 6.047, 3.107], [12.673, 5.872, 3.024], [4.049, 14.233, 0.282]], "Sb": [[6.542, 2.118, 3.664], [2.932, 12.69, 10.196], [12.557, 0.852, 7.779], [5.417, 2.608, 13.869], [3.542, 5.676, 11.521], [12.774, 3.536, 1.649], [0.927, 12.551, 13.623], [5.483, 10.156, 0.607], [8.52, 4.289, 9.008], [10.79, 7.151, 0.111], [13.316, 10.472, 0.727], [2.772, 1.844, 7.407], [8.859, 4.258, 2.174], [6.155, 2.927, 10.243], [9.805, 0.907, 13.133], [11.745, 7.691, 9.743], [10.596, 4.236, 14.275], [11.48, 3.554, 5.481], [7.386, 12.127, 8.004], [0.518, 12.33, 2.967], [12.738, 0.922, 12.833], [7.664, 8.352, 8.712], [0.949, 5.158, 8.672], [11.023, 10.935, 2.487], [1.344, 9.12, 10.184], [2.148, 4.176, 0.692], [0.27, 3.182, 10.709], [13.601, 7.757, 13.977], [11.604, 0.476, 3.431], [13.653, 1.665, 5.078], [9.214, 5.505, 11.524], [3.714, 4.368, 8.491], [1.466, 4.871, 5.206], [2.172, 6.242, 2.695], [11.283, 11.329, 13.172], [10.196, 13.912, 9.707], [5.048, 13.123, 6.518], [6.872, 9.406, 3.99]], "Se": [[1.151, 10.184, 4.368], [8.783, 11.558, 5.755], [14.162, 0.187, 0.622], [2.649, 3.194, 11.85], [4.007, 8.5, 9.59], [6.398, 1.02, 12.086], [12.829, 12.936, 11.689], [6.268, 12.867, 0.283], [2.517, 9.911, 12.713], [9.295, 7.651, 6.845], [4.564, 4.121, 2.742], [7.545, 2.152, 1.042], [14.238, 7.529, 2.341], [4.536, 0.56, 2.986], [10.453, 1.935, 10.769], [14.312, 12.145, 7.623], [12.967, 9.225, 11.435], [1.206, 2.824, 3.668], [4.754, 8.161, 3.011], [6.152, 4.63, 12.269], [0.959, 6.572, 10.955], [0.642, 1.092, 9.181], [8.033, 0.243, 8.378], [12.114, 9.413, 5.282], [12.283, 12.482, 4.26], [3.64, 11.06, 7.223], [6.313, 8.929, 12.818], [7.864, 9.912, 1.66], [5.392, 2.327, 6.285], [9.281, 8.174, 10.819], [6.543, 6.077, 8.9], [4.312, 0.2, 8.856], [10.631, 7.066, 2.75], [0.152, 8.216, 7.782], [3.233, 6.329, 14.052], [10.326, 12.791, 0.797], [11.821, 5.548, 11.297], [8.025, 14.127, 3.851], [14.112, 4.521, 14.041], [5.321, 11.947, 10.894], [5.17, 11.421, 3.916], [13.161, 5.782, 5.344], [9.034, 13.039, 11.943], [11.962, 3.369, 8.044], [10.399, 0.914, 5.705], [6.527, 5.817, 5.363], [2.512, 14.236, 12.258], [2.78, 12.269, 1.19], [11.209, 10.562, 8.627], [1.817, 13.792, 4.879], [7.395, 6.162, 1.303]]}}, "structure_relaxed_by_dft": {"cubic_cell_side_angstrom": 14.481, "positions_angstrom": {"Ge": [[13.387, 10.236, 7.324], [4.319, 4.349, 5.912], [4.501, 9.793, 11.538], [10.342, 9.741, 6.605], [6.078, 13.344, 2.807], [1.73, 11.832, 6.089], [5.839, 6.083, 3.084], [12.907, 6.05, 3.125], [4.528, 0.619, 0.345]], "Sb": [[6.667, 2.062, 3.987], [2.898, 12.809, 10.259], [11.994, 0.935, 7.593], [6.287, 2.839, 14.453], [3.257, 5.635, 11.598], [12.86, 3.696, 1.696], [1.154, 12.745, 13.729], [5.502, 10.322, 0.423], [8.43, 4.176, 9.186], [10.929, 7.431, 0.295], [13.408, 10.726, 0.816], [2.519, 1.738, 7.52], [9.153, 4.302, 2.56], [6.07, 2.924, 10.493], [9.949, 1.084, 13.162], [12.214, 7.504, 10.037], [10.628, 4.551, 0.117], [11.899, 3.726, 5.475], [7.416, 12.012, 8.139], [0.694, 12.453, 2.911], [13.011, 0.919, 12.84], [7.811, 8.246, 8.544], [0.784, 5.15, 8.469], [11.121, 11.17, 2.583], [1.3, 9.166, 10.209], [2.208, 4.196, 0.666], [0.092, 3.179, 10.577], [13.779, 8.001, 14.257], [11.706, 0.566, 3.583], [13.884, 1.535, 5.262], [9.111, 5.622, 11.606], [3.552, 4.288, 8.538], [1.645, 4.241, 4.977], [2.334, 6.071, 2.856], [11.279, 11.622, 13.33], [10.263, 13.971, 9.723], [5.061, 13.064, 6.588], [6.857, 9.521, 3.756]], "Se": [[1.121, 10.302, 4.403], [8.802, 11.406, 5.877], [14.416, 0.287, 0.495], [2.399, 3.164, 11.841], [3.864, 8.435, 9.694], [6.967, 1.324, 12.362], [12.918, 13.056, 11.751], [6.364, 13.255, 0.431], [2.574, 9.968, 12.841], [9.501, 7.514, 6.745], [4.726, 4.117, 2.5], [8.271, 1.976, 1.534], [0.128, 7.574, 2.457], [4.569, 0.741, 2.987], [10.526, 1.897, 10.701], [14.365, 12.359, 7.553], [12.989, 9.306, 11.709], [1.009, 2.478, 3.205], [4.82, 8.239, 2.591], [5.669, 4.823, 12.214], [0.473, 6.626, 10.69], [0.556, 1.024, 9.21], [8.006, 0.036, 8.489], [12.326, 9.521, 5.292], [12.282, 12.679, 4.387], [3.612, 11.045, 7.335], [6.378, 9.04, 12.82], [7.904, 10.214, 1.515], [5.456, 2.245, 6.424], [9.415, 8.083, 10.655], [6.576, 6.062, 8.922], [4.253, 0.109, 8.825], [10.924, 7.361, 2.897], [0.484, 8.543, 7.649], [2.976, 6.453, 14.05], [10.534, 13.084, 0.907], [11.733, 5.486, 11.659], [7.783, 14.08, 4.255], [14.254, 4.566, 14.223], [5.292, 11.95, 10.871], [5.034, 11.454, 3.877], [13.444, 5.879, 5.433], [9.184, 13.249, 12.282], [11.93, 3.524, 8.064], [10.167, 1.11, 5.664], [6.1, 6.01, 5.456], [2.77, 14.333, 12.357], [2.746, 12.368, 1.299], [11.385, 10.415, 8.671], [2.205, 13.813, 4.972], [7.653, 6.145, 1.572]]}}, "run_times": ["melt and quench on a learned NEP in LAMMPS, and an anneal on PET-MAD-S 1.6, 6 runs (98 to 102 atoms): 988 to 1,044 s each on 4 vCPUs (AMD EPYC).", "r²SCAN+rVV10 relaxation in VASP, 6 runs (98 to 102 atoms): 474 to 1,891 s each on 16 vCPUs (AMD EPYC, Intel Xeon).", "r²SCAN response to a field in VASP, with no result: 7,667 s on 16 vCPUs (AMD EPYC).", "r²SCAN+rVV10 elastic constants in VASP, 6 runs (98 to 102 atoms): 730 to 1,731 s each on 16 vCPUs (AMD EPYC).", "HSE06 levels in VASP, 4 runs (98 to 102 atoms): 159 to 324 s each on 16 vCPUs (AMD EPYC, Intel Xeon).", "r²SCAN optical spectrum in VASP, 4 runs (98 to 102 atoms): 575 to 802 s each on 16 vCPUs (AMD EPYC, Intel Xeon).", "r²SCAN response to a field in VASP, 3 runs (98 to 102 atoms): 1,216 to 3,899 s each on 16 vCPUs (AMD EPYC, Intel Xeon).", "r²SCAN+rVV10 force constants in VASP, 3 runs (98 to 102 atoms): 572 to 1,058 s each on 16 vCPUs (AMD EPYC)."]}